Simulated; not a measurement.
{"formula": "Sr2Al3Si4", "space_group": "Cmce", "property": "Bader charges", "method": {"name": "r²SCAN, with Bader's analysis of the density", "program": "our DFT code", "known_error": "In our tests on over 100 crystals, our DFT code's and VASP's mean charges of an element differed by 0.01 e in the median, and by about 0.3 e at most, in perchlorates, where our DFT code's match a calculation with all the electrons."}, "notes": ["Sites are numbered by element in the order of the structure's list, and are given only where an element's atoms differ by 0.05 e or more.", "A Bader charge is not an oxidation state: in a salt it's usually smaller, and in an alloy it also counts how the atoms share the space.", "Our own script averages the atoms' charges, and gives any maximum of the density on a bond between two like atoms of a non-metal or metalloid to those atoms.", "Electrons between the atoms, as in an electride, count as an atom's unless the density has a maximum there."], "structure": {"cell": {"a": 5.957, "b": 15.501, "c": 7.879}, "sites": [["Sr", "8f", 0, 0.1108, 0.4113], ["Al", "4a", 0, 0, 0], ["Al", "8e", 0.25, 0.2828, 0.25], ["Si", "8e", 0.25, 0.4441, 0.25], ["Si", "8f", 0, 0.1893, 0.0447]], "relaxed_in": "r²SCAN", "starting_structure": "a calculated one from the Alexandria database"}, "values": {"mean_charges_e": {"Sr": 1.3, "Al": 1.45, "Si": -1.74}, "charges_of_unlike_sites_e": {"Al1": 1.49, "Al2": 1.43, "Si1": -1.65, "Si2": -1.83}, "mean_basin_volumes_Å3": {"Sr": 17.7, "Al": 10.2, "Si": 29.0}}, "ground_state": {"method": "r²SCAN", "program": "our DFT code", "energy_above_hull_meV_per_atom": 156, "magnetic_order": "none"}, "run_times": {"this_property": ["Our DFT code, r²SCAN single point with Bader charges (18 atoms, 300 k-points): 22 s on 16 vCPUs (Intel Xeon)."]}}